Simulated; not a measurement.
{"material": "amorphous SiO₂/largely crystalline HfO₂ with an oxide layer of 75% Na and 25% Ta", "family": "dipole layers between amorphous silica and largely crystalline hafnia", "design": {"dopant": "Na", "codopant": "Ta", "share": 25}, "added_cations_1e14_per_cm2": {"Na": 5.44, "Ta": 1.81}, "method": "Learned potentials made this structure. NEP89 quenched the two films, and PET-MAD relaxed them, and then, with every mass set to 25 u, melted the middle of the stack at 5000 K, held it at 3200 K for 4.5 ps, cooled it to 1400 K in 9 ps and then to 100 K, and relaxed it. r²SCAN at 500 eV (PAW, Γ point, dipole correction) then relaxed it for up to 12 steps, towards 0.12 eV/Å. Atoms tagged 0 stayed where the potentials put them, and those tagged 2 moved as one body. The undoped stacks' and crystalline oxides' values were calculated beforehand in the DFT code, with the same PAW files. A threshold shift is the vacuum step of a blank, which is the same stack with a layer of HfO₂, less this stack's.", "check_against_measurements": "This method missed its check: for six elements, differences between mean shifts were 0.32 V off, where 0.25 was allowed and predicting no change gives 0.44. That supports a large change's direction, and not its size. The other quantities are unchecked. No measured shift was compared for Na.", "limits": "There is no silicon channel, gate metal or fixed charge, and the layer was put at the interface by hand. The potentials have no explicit long-range electrostatics. PET-MAD's energies favour large dipoles more than r²SCAN's do, so it probably exaggerates differences between layers. The slab's free faces can set its gap. The melt's height is fixed by an assumed volume for each oxide, which the added thickness mostly repeats.", "note": "This is one small glass. Its step scatters from glass to glass by 0.6 to 1.2 V, depending on the layer, so only the mean of many is a prediction. A state's shares are as the DFT code divides it among the atoms, and another division would give other shares.", "zero_of_the_shifts": "The blank only adds HfO₂ to HfO₂, which should shift nothing, yet its vacuum step lies 0.26 ± 0.05 V from that of the stack with no layer, for an unknown cause. So the zero of these shifts is unsure by about that much, and those from the blank were mostly more negative than the measured ones.", "threshold_shift_of_all_cells_V": {"mean": -1.334, "standard_error": 0.088, "cells": 127, "mean_from_the_stack_with_no_layer": -1.066}, "r2SCAN": {"vacuum_step_hafnia_less_silica_eV": -0.731, "slab_gap_eV": 3.812, "highest_filled_state_shares": {"O": 0.96, "Si": 0.0, "Hf": 0.04, "Na": 0.0, "Ta": 0.0}, "lowest_empty_state_shares": {"O": 0.39, "Si": 0.02, "Hf": 0.09, "Na": 0.03, "Ta": 0.48}, "threshold_shift_V": -0.887, "largest_force_left_eV_per_angstrom": 0.093, "dopants": {"Na": {"effective_coordination_number": 4.23, "oxygen_bond_angstrom": 2.39, "share_of_its_oxygens_on_Si": 0.58, "share_of_its_oxygens_on_Hf": 0.62}, "Ta": {"effective_coordination_number": 4.61, "oxygen_bond_angstrom": 1.905, "share_of_its_oxygens_on_Si": 0.56, "share_of_its_oxygens_on_Hf": 0.33}}, "Si_O_Si_bridges": 39, "oxygens_on_one_Si": 18, "O_O_bonds": 0}, "structure_from_the_learned_potentials": {"cell_angstrom": [10.5, 10.5, 28.0], "elements": "O O O O Si O Si O O O O O Si O O Si Si Si O Si Si O O O Si O Si O O Si O O O Si O O O O O Si Si O O Si O O O O O Si Si O O O O O O Si Si O Si O O O Si Si O O Si O O Si O O Hf Hf O O O O O O O O O Hf Hf O Hf O Hf Hf Hf Hf O O Hf O Hf O O O O O O O O Hf Hf O Hf Hf Hf O O O Hf O O O O O O Hf O Hf O O O O O O Hf Hf O O O Hf O O O O Hf Hf Na Ta O O O Na Ta O O Na O Na Na O Na O", "tags": "1011000011011110101110010000111011011111000100010111010000001110010100101121121211222112121112222122121112122222112222212112111112122121111222121111111111111111", "positions_angstrom": [[3.058, 5.704, 10.247], [8.443, 6.073, 7.548], [3.822, 7.322, 17.087], [4.687, 0.271, 11.54], [9.724, 2.888, 8.029], [2.887, 0.908, 7.733], [4.263, 3.494, 6.701], [10.034, 6.24, 5.538], [0.681, 9.102, 9.946], [3.3, 1.937, 13.01], [4.219, 4.968, 6.034], [8.917, 6.148, 10.245], [3.719, 1.712, 8.896], [2.91, 4.413, 12.583], [9.111, 5.574, 12.978], [7.697, 0.242, 5.559], [3.233, 0.995, 11.661], [8.454, 5.959, 5.914], [6.828, 1.922, 10.648], [2.228, 3.156, 13.402], [4.373, 8.467, 16.105], [3.634, 6.554, 7.896], [2.22, 6.694, 5.732], [8.916, 3.416, 11.394], [1.938, 1.7, 6.647], [7.77, 4.581, 5.324], [6.352, 8.117, 5.818], [4.83, 7.526, 5.674], [7.516, 4.149, 9.291], [6.041, 0.479, 10.508], [7.428, 5.177, 15.553], [3.028, 2.708, 5.945], [8.902, 8.765, 8.705], [8.68, 5.24, 8.918], [8.655, 2.882, 6.842], [9.069, 1.988, 9.216], [3.558, 8.388, 14.658], [7.5, 2.394, 13.394], [5.482, 6.948, 9.984], [8.049, 2.843, 10.185], [7.491, 9.409, 8.202], [9.236, 10.458, 5.115], [0.541, 7.594, 7.633], [4.178, 6.429, 9.388], [6.641, 9.567, 5.086], [3.904, 3.24, 8.294], [10.012, 4.357, 8.664], [6.776, 9.784, 9.602], [6.643, 8.289, 7.401], [2.399, 5.671, 11.735], [7.048, 4.071, 16.671], [2.893, 7.0, 12.524], [7.672, 0.173, 7.193], [8.844, 8.109, 14.994], [0.144, 10.117, 7.4], [0.609, 8.67, 5.231], [5.844, 3.1, 6.53], [0.024, 8.908, 8.481], [0.727, 7.261, 6.032], [7.322, 1.73, 5.006], [9.777, 6.231, 11.637], [2.085, 10.388, 11.887], [1.894, 6.285, 14.971], [1.306, 0.767, 5.475], [0.179, 10.134, 5.77], [2.362, 7.463, 14.015], [0.671, 2.4, 7.448], [0.798, 5.699, 11.494], [3.73, 6.478, 6.299], [7.495, 7.1, 5.272], [5.083, 0.95, 9.176], [7.357, 3.101, 5.913], [5.551, 3.498, 16.477], [2.716, 0.612, 18.644], [7.34, 7.125, 22.565], [8.907, 3.506, 18.793], [0.845, 0.491, 16.772], [8.488, 1.875, 22.993], [1.572, 5.895, 18.272], [8.814, 3.626, 21.18], [9.699, 0.001, 12.352], [8.781, 0.16, 17.107], [3.238, 5.371, 22.991], [0.84, 3.622, 20.987], [0.801, 8.874, 22.946], [0.941, 10.454, 18.755], [9.875, 1.75, 16.373], [8.489, 8.873, 22.993], [4.672, 3.762, 18.362], [6.089, 3.627, 20.981], [9.086, 6.135, 15.074], [4.612, 0.013, 18.579], [10.221, 7.117, 18.491], [7.34, 3.625, 22.567], [3.244, 8.878, 22.99], [6.048, 8.876, 22.934], [4.68, 8.877, 21.46], [9.606, 1.532, 14.428], [9.932, 8.876, 21.471], [3.243, 1.876, 22.989], [8.186, 2.912, 16.782], [3.56, 3.625, 21.172], [5.918, 8.17, 15.77], [8.418, 7.669, 17.663], [1.434, 8.462, 18.39], [3.564, 7.126, 21.18], [10.327, 6.3, 16.617], [4.679, 1.877, 21.46], [7.343, 0.124, 22.567], [0.799, 1.877, 22.948], [9.931, 1.876, 21.472], [2.093, 3.624, 22.57], [8.13, 0.24, 19.091], [0.096, 3.401, 17.423], [8.812, 7.128, 21.175], [6.043, 5.376, 22.937], [2.093, 7.125, 22.571], [6.09, 7.124, 20.979], [0.842, 7.128, 20.986], [4.423, 5.545, 19.295], [3.563, 0.128, 21.173], [9.572, 5.376, 19.354], [9.729, 9.135, 19.382], [2.098, 0.125, 22.572], [2.242, 3.346, 14.989], [3.029, 7.099, 18.866], [7.188, 10.377, 14.771], [10.0, 1.536, 19.203], [4.812, 1.964, 19.232], [0.796, 5.38, 22.939], [2.997, 3.81, 17.446], [8.486, 5.378, 22.99], [4.677, 5.375, 21.462], [1.384, 4.743, 16.476], [6.047, 1.878, 22.934], [4.289, 8.749, 19.399], [7.082, 4.595, 18.219], [9.495, 3.363, 13.308], [7.594, 2.061, 19.306], [8.816, 0.125, 21.181], [0.842, 0.124, 20.991], [6.091, 0.124, 20.98], [7.638, 9.001, 16.382], [9.927, 5.378, 21.466], [0.462, 8.984, 15.729], [0.497, 9.317, 11.91], [6.579, 9.873, 18.142], [0.806, 2.876, 12.728], [4.2, 9.994, 16.657], [6.662, 6.786, 18.853], [8.013, 0.615, 13.336], [9.745, 7.826, 11.857], [6.965, 10.309, 11.982], [7.456, 7.961, 10.747], [10.157, 4.32, 14.964], [5.325, 3.006, 14.159], [2.794, 1.622, 16.47], [2.919, 1.85, 10.318], [5.312, 9.269, 13.329], [1.158, 8.522, 13.592]]}, "structure_after_r2SCAN": {"cell_angstrom": [10.5, 10.5, 28.0], "elements": "O O O O Si O Si O O O O O Si O O Si Si Si O Si Si O O O Si O Si O O Si O O O Si O O O O O Si Si O O Si O O O O O Si Si O O O O O O Si Si O Si O O O Si Si O O Si O O Si O O Hf Hf O O O O O O O O O Hf Hf O Hf O Hf Hf Hf Hf O O Hf O Hf O O O O O O O O Hf Hf O Hf Hf Hf O O O Hf O O O O O O Hf O Hf O O O O O O Hf Hf O O O Hf O O O O Hf Hf Na Ta O O O Na Ta O O Na O Na Na O Na O", "tags": "1011000011011110101110010000111011011111000100010111010000001110010100101121121211222112121112222122121112122222112222212112111112122121111222121111111111111111", "positions_angstrom": [[2.942, 5.672, 10.191], [8.443, 6.073, 7.548], [3.706, 7.359, 16.929], [4.644, 0.293, 11.519], [9.724, 2.888, 8.029], [2.887, 0.908, 7.733], [4.263, 3.494, 6.701], [10.034, 6.24, 5.538], [0.706, 9.11, 9.922], [3.204, 1.958, 12.964], [4.219, 4.968, 6.034], [8.826, 6.162, 10.203], [3.705, 1.716, 8.894], [2.802, 4.424, 12.535], [8.945, 5.671, 12.915], [7.697, 0.242, 5.559], [3.18, 0.988, 11.638], [8.454, 5.959, 5.914], [6.795, 1.929, 10.595], [2.105, 3.159, 13.325], [4.249, 8.507, 15.951], [3.634, 6.554, 7.896], [2.22, 6.694, 5.732], [8.834, 3.506, 11.328], [1.938, 1.7, 6.647], [7.77, 4.581, 5.324], [6.352, 8.117, 5.818], [4.83, 7.526, 5.674], [7.485, 4.129, 9.201], [6.013, 0.475, 10.494], [7.264, 5.196, 15.404], [3.028, 2.708, 5.945], [8.902, 8.772, 8.697], [8.661, 5.225, 8.9], [8.655, 2.882, 6.842], [9.067, 1.99, 9.213], [3.44, 8.444, 14.51], [7.409, 2.45, 13.293], [5.408, 6.888, 10.032], [8.008, 2.852, 10.136], [7.491, 9.409, 8.202], [9.236, 10.458, 5.115], [0.541, 7.594, 7.633], [4.112, 6.394, 9.401], [6.641, 9.567, 5.086], [3.904, 3.24, 8.294], [10.012, 4.357, 8.664], [6.742, 9.773, 9.58], [6.643, 8.289, 7.401], [2.277, 5.668, 11.675], [6.88, 4.07, 16.499], [2.795, 7.021, 12.402], [7.672, 0.173, 7.193], [8.694, 8.198, 14.799], [0.144, 10.117, 7.4], [0.609, 8.67, 5.231], [5.844, 3.1, 6.53], [0.024, 8.908, 8.481], [0.727, 7.261, 6.032], [7.322, 1.73, 5.006], [9.667, 6.287, 11.595], [2.054, 10.369, 11.884], [1.908, 6.25, 14.852], [1.306, 0.767, 5.475], [0.179, 10.134, 5.77], [2.282, 7.462, 13.903], [0.671, 2.4, 7.448], [0.673, 5.704, 11.479], [3.73, 6.478, 6.299], [7.495, 7.1, 5.272], [5.059, 0.939, 9.16], [7.357, 3.101, 5.913], [5.4, 3.461, 16.294], [2.547, 0.592, 18.49], [7.101, 7.142, 22.391], [8.735, 3.53, 18.634], [0.693, 0.477, 16.636], [8.249, 1.893, 22.818], [1.414, 5.914, 18.158], [8.575, 3.644, 21.006], [9.648, 0.056, 12.287], [8.616, 0.179, 16.963], [2.998, 5.389, 22.816], [0.601, 3.64, 20.813], [0.562, 8.892, 22.771], [0.776, 10.452, 18.616], [9.752, 1.76, 16.287], [8.25, 8.891, 22.819], [4.563, 3.783, 18.208], [5.85, 3.645, 20.806], [8.915, 6.23, 15.008], [4.456, 0.031, 18.424], [10.082, 7.133, 18.338], [7.101, 3.643, 22.392], [3.004, 8.896, 22.815], [5.808, 8.894, 22.76], [4.44, 8.895, 21.285], [9.517, 1.611, 14.34], [9.692, 8.893, 21.296], [3.004, 1.893, 22.815], [8.05, 2.947, 16.619], [3.32, 3.643, 20.998], [5.787, 8.234, 15.562], [8.27, 7.603, 17.402], [1.279, 8.479, 18.257], [3.325, 7.143, 21.006], [10.301, 6.454, 16.422], [4.44, 1.895, 21.285], [7.104, 0.141, 22.392], [0.56, 1.894, 22.773], [9.692, 1.894, 21.298], [1.854, 3.641, 22.396], [7.937, 0.262, 18.925], [-0.062, 3.446, 17.285], [8.573, 7.146, 21.0], [5.804, 5.394, 22.763], [1.854, 7.143, 22.396], [5.851, 7.141, 20.804], [0.603, 7.146, 20.812], [4.264, 5.569, 19.127], [3.324, 0.146, 20.999], [9.372, 5.403, 19.169], [9.519, 9.13, 19.197], [1.859, 0.142, 22.397], [2.05, 3.324, 14.91], [2.899, 7.11, 18.701], [7.069, 10.478, 14.682], [9.804, 1.563, 19.011], [4.617, 1.976, 19.057], [0.556, 5.397, 22.764], [2.88, 3.868, 17.313], [8.246, 5.396, 22.815], [4.438, 5.392, 21.287], [1.263, 4.784, 16.339], [5.808, 1.896, 22.759], [4.106, 8.774, 19.232], [6.866, 4.596, 18.05], [9.397, 3.443, 13.24], [7.393, 2.077, 19.11], [8.577, 0.143, 21.006], [0.602, 0.142, 20.816], [5.852, 0.142, 20.806], [7.498, 9.04, 16.227], [9.688, 5.396, 21.291], [0.36, 8.924, 15.661], [0.428, 9.345, 11.872], [6.422, 9.834, 17.998], [0.688, 2.901, 12.635], [4.069, 10.032, 16.502], [6.52, 6.801, 18.698], [7.951, 0.686, 13.269], [9.649, 7.888, 11.758], [6.918, 10.331, 11.925], [7.305, 7.941, 10.787], [10.056, 4.461, 14.842], [5.243, 3.167, 13.96], [2.667, 1.632, 16.339], [2.878, 1.848, 10.294], [5.284, 9.392, 13.36], [1.028, 8.476, 13.53]]}, "run_times": ["melt and quench of 2 cells with the learned potential PET-MAD, 64 runs (160 atoms): 1,994 to 6,026 s each on 4 vCPUs (AMD EPYC, Intel Xeon).", "r²SCAN relaxation, 127 runs (160 atoms): 106 to 1,113 s each on 16 vCPUs (AMD EPYC, Intel Xeon).", "HSE06 single point, 4 runs (160 atoms): 590 to 739 s each on 16 vCPUs (AMD EPYC, Intel Xeon)."]}